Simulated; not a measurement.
{"formula": "CaAs2O6", "space_group": "P-31m", "property": "band gap", "method": {"name": "HSE06, without phonons or spin–orbit coupling, but for the values that name the coupling", "program": "dft"}, "notes": ["HSE06's band edges were sought on its k-mesh, at points where the ground state's bands lie at or near their edges, and where its own levels pointed to a narrower gap. So a place that symmetry doesn't fix is usually taken from those bands, and is only rough.", "Coordinates of k are in the reciprocal axes of the conventional cell."], "values": {"band_gap_eV": 5.71, "gap_type": "indirect", "valence_top_at": "near k = (0.2, 0.17, 0.01)", "conduction_bottom_at": "Γ", "least_direct_gap_eV": 6.02, "least_direct_gap_at": "near k = (0.06, 0, 0)", "band_gap_with_spin_orbit_eV": 5.71}, "structure": {"cell": {"a": 4.841, "c": 5.097}, "sites": [["Ca", "1a", 0, 0, 0], ["As", "2d", "1/3", "2/3", 0.5], ["O", "6k", 0.3769, 0, 0.2981]], "relaxed_in": "r²SCAN", "starting_structure": "a calculated one from the Materials Project"}, "ground_state": {"method": "r²SCAN", "program": "dft", "energy_above_hull_meV_per_atom": 0, "band_gap_eV": 4.49, "magnetic_order": "none"}, "notes_on_the_results": {"notes": ["Spin–orbit coupling doesn't change the gap in r²SCAN on this structure, and so is taken not to change HSE06's."], "on_the_method": {"known_error": "In our tests on crystals other than halides to which it gave 4 to 6 eV, HSE06 missed 14 measured band gaps by 0.4 eV on average, nearly always too narrow, and 28 edges of absorption by as much, either way."}}, "run_times": {"this_property": ["HSE06 single point with band energies (9 atoms, 4×4×4 k-mesh, bands at 4 k-points): 14 s on 16 vCPUs (AMD EPYC).", "r²SCAN+SOC single point with band energies (9 atoms, 5×5×5 k-mesh, with a search for the band edges): 22 s on 16 vCPUs (AMD EPYC).", "Together these used 9.6 vCPU-minutes.", "Of these, the runs added for a study of the band edges with spin–orbit coupling used 5.9 vCPU-minutes."]}}